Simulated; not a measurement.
{"formula": "La3Y2NpN6", "space_group": "C2/m", "property": "magnetic ground state among collinear orders", "method": {"name": "r²SCAN", "program": "dft", "known_error": "On compounds of Ce, Yb and the actinides in our tests, it told rightly whether a magnet has a net moment or is an antiferromagnet in 29 of 41, and gave moments to 30 of 43 that have no magnetic order."}, "notes": ["The moments are spins alone, and a site's is that within a sphere whose radius is about 0.4 of its atom's shortest bond.", "A label such as N1 counts that element's sites, in the structure's order.", "The values with spin–orbit coupling rest on a further run, with no atom moved and the spins started along c. All the others leave it out. A small change in an actinide's spin doesn't show that the coupling matters little.", "A partly filled 5f shell has several states in r²SCAN, and a calculation can end in one that is up to 0.1 eV per atom above the lowest, with another gap and another ranking of the magnetic orders. In our tests, r²SCAN's volumes for metals with moments on uranium, plutonium or americium ran from 6% too small to 15% too large.", "The moments on neptunium are the spins alone, without the orbital moment, which opposes the spin and is usually as large or larger. The real moments on neptunium, and their order, may be quite different, and in many such metals they vanish.", "The fillings of the 5f orbitals in these states weren't compared, so some of the difference between them may not be a coupling of the spins.", "DFT can miss strong correlation in the 5f bands of neptunium, so the real states at the Fermi level may be quite different.", "r²SCAN can give a metal moments that are too large, or that the real one lacks, and can choose the wrong order."], "caution": "Some of these results are doubtful; see the notes after them.", "structure": {"cell": {"a": 6.204, "b": 10.741, "c": 6.287, "beta": 109.19}, "sites": [["La", "2a", 0, 0, 0], ["La", "4g", 0, 0.3317, 0], ["Y", "4h", 0, 0.1664, 0.5], ["Np", "2d", 0, 0.5, 0.5], ["N", "4i", 0.2513, 0, 0.7284], ["N", "8j", 0.2371, 0.3381, 0.7256]], "relaxed_in": "r²SCAN", "starting_structure": "a calculated one from the Alexandria database"}, "values": {"magnetic_order": "antiferromagnetic", "kind_of_order_is_decided_in_this_method": true, "net_moment_μB_per_formula_unit": 0.0, "site_moments_μB": {"Np": [2.63, -2.63], "N1": [0.03, -0.03], "N2": [0.04, -0.04]}, "with_spin_orbit": {"sizes_of_spin_moments_μB": {"Np": 2.43}}, "without_it_on_the_same_k_points": {"sizes_of_spin_moments_μB": {"Np": 2.63}}, "list_of_orders": [{"order": "the ground state's order (spins opposed in 2/3 of the Np–Np pairs at 6.20 Å, none at 6.29 Å and none at 7.24 Å)", "energy_meV_per_magnetic_atom": -101}, {"order": "spins opposed in 2/3 of the Np–Np pairs at 6.20 Å, none at 6.29 Å and all at 7.24 Å", "energy_meV_per_magnetic_atom": -99}, {"order": "spins opposed in none of the Np–Np pairs at 6.20 Å, all at 6.29 Å and all at 7.24 Å", "energy_meV_per_magnetic_atom": -96}, {"order": "spins opposed in 2/3 of the Np–Np pairs at 6.20 Å, all at 6.29 Å and none at 7.24 Å", "energy_meV_per_magnetic_atom": -95}, {"order": "parallel spins", "energy_meV_per_magnetic_atom": 0}]}, "ground_state": {"method": "r²SCAN", "program": "dft", "energy_above_hull_meV_per_atom": 14}, "notes_on_the_results": {"notes": ["By their coarse meshes of k-points, the list's energies can be several meV off.", "Spins are opposed in 2/3 of the Np–Np pairs at 6.20 Å and in none at 6.29 Å. The spins form alternating (010) layers, 5.4 Å apart. With its spins parallel, the net moment is 3.00 μB per formula unit, which counts the spin outside the spheres too.", "This is the lowest state found from seven collinear starts. The list's distances and energies, per Np, are from rougher runs with fewer k-points, on the structure relaxed from parallel spins. With the two compared states relaxed and with the full k-points, this state lies 99 meV per Np below parallel spins. The list leaves out further states, from −47 up."]}}